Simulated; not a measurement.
{"formula": "Sr4Th3UN8", "space_group": "R-3m", "property": "Bader charges", "method": {"name": "r²SCAN, with Bader's analysis of the density", "program": "our DFT code", "known_error": "In our tests on over 100 crystals, our DFT code's and VASP's mean charges of an element differed by 0.01 e in the median, and by about 0.3 e at most, in perchlorates, where our DFT code's match a calculation with all the electrons."}, "notes": ["Sites are numbered by element in the order of the structure's list, and are given only where an element's atoms differ by 0.05 e or more.", "A Bader charge is not an oxidation state: in a salt it's usually smaller, and in an alloy it also counts how the atoms share the space.", "Our own script averages the atoms' charges, and gives any maximum of the density on a bond between two like atoms of a non-metal or metalloid to those atoms.", "Electrons between the atoms, as in an electride, count as an atom's unless the density has a maximum there.", "The values leave out spin–orbit coupling.", "The remaining notes are on the crystal's structure and ground state.", "A partly filled 5f shell has several states in r²SCAN, and a calculation can end in one that is up to 0.1 eV per atom above the lowest, with another gap and another ranking of the magnetic orders. In our tests, r²SCAN's volumes for metals with moments on uranium ran from 4% too small to 7% too large. In our tests against measurement, r²SCAN bound U₂N₃ too strongly, by 0.12 to 0.15 eV per atom, though it had UN's formation energy right.", "r²SCAN can give a metal moments that are too large, or that the real one lacks, and can choose the wrong order."], "caution": "The crystal's structure or ground state is in some doubt; see the notes after the results.", "structure": {"cell": {"a": 7.365, "c": 18.104}, "sites": [["Sr", "3a", 0, 0, 0], ["Sr", "9e", 0.5, 0, 0], ["Th", "9d", 0.5, 0, 0.5], ["U", "3b", 0, 0, 0.5], ["N", "6c", 0, 0, 0.2358], ["N", "18h", 0.1576, 0.8424, 0.5678]], "relaxed_in": "r²SCAN", "starting_structure": "a calculated one from the Alexandria database"}, "values": {"mean_charges_e": {"Sr": 1.39, "Th": 2.28, "U": 2.29, "N": -1.84}, "charges_of_unlike_sites_e": {"Sr1": 1.35, "Sr2": 1.4, "N1": -1.89, "N2": -1.82}, "mean_basin_volumes_Å3": {"Sr": 18.1, "Th": 19.5, "U": 17.3, "N": 16.9}}, "ground_state": {"method": "r²SCAN", "program": "our DFT code", "energy_above_hull_meV_per_atom": 9, "magnetic_order": "ferromagnetic", "kind_of_order_is_decided_in_this_method": false}, "notes_on_the_results": {"notes": ["The remaining notes are on the crystal's structure and ground state.", "The ground state's moments on uranium are the spins alone, without the orbital moments that spin–orbit coupling brings. The real moments on uranium, and their order, may be quite different, and in many such metals they vanish.", "The magnetic order is undecided, since the lowest states are too close to rank with confidence.", "The ground state's Fermi level lies about 0.6 eV above a gap of about 0.4 eV, with 1 electron between them for every 16 atoms. DFT can miss strong correlation in the 5f bands of uranium, so the real states at the Fermi level may be quite different."]}, "run_times": {"this_property": ["Our DFT code, r²SCAN single point with Bader charges (16 atoms, 1,024 k-points, spin-polarised): 95 s on 16 vCPUs (Intel Xeon)."]}}